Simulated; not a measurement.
{"step": "Ge–H → bare Ge + H in a nearby bond", "site": "a dangling bond on Ge, backed by two Si and one Ge", "place": "0.9 Å into the Si₀.₅Ge₀.₅ from interface 1, relaxed Si₀.₅Ge₀.₅(001) under SiO₂", "stack": "SiO₂ on relaxed Si₀.₅Ge₀.₅(001)", "series": ["H that leaves one passivated site, to end in a nearby bond (at H106, a dangling bond on Ge, backed by two Si and one Ge) in a stack of SiO₂ on relaxed Si₀.₅Ge₀.₅(001), by the charge", "the step X–H → bare X + H in a nearby bond (X is the site's own atom), at the dangling bonds in a stack of SiO₂ on relaxed Si₀.₅Ge₀.₅(001)", "X–H → bare X + H in a nearby bond (X is the site's own atom), at the dangling bond that H106 leaves in a stack of SiO₂ on relaxed Si₀.₇₅Ge₀.₂₅(001), and in stacks of the same bonding, by the channel's share of Ge"], "model": "The clean cell has 212 atoms and is 11.1 × 11.1 Å in the plane. It repeats 18 Å of Si₀.₅Ge₀.₅ and 12 Å of amorphous SiO₂, with no vacuum. In the plane the Si₀.₅Ge₀.₅ has r²SCAN's lattice constant (a = 5.550 Å). The alloy is ordered, but its atoms that bond to the film's anions are all Si, and those that bear H are Ge. Its band edges are those of a 16-atom cell, which in r²SCAN lay within 0.06 eV (about 10% of the gap) of the mean of six random 64-atom ones. The film is one small, fully bonded network of about 2.2 g/cm³, which stands in for the glass. The channel's atoms with one, two and three bonds to O number 5, 2 and 1 at interface 1, and 4, 3 and 2 at interface 2. The cell is one of 48 networks that were annealed by switching bonds under a model of springs, with four H atoms on chosen sorts of site. The learned potential PET-MAD relaxed the lowest, and r²SCAN chose among eight for a low energy, a clean gap, a small field in the channel and a usual density. The cell was aged until 47 anneals and pushes with PET-MAD proposed nothing that r²SCAN put 0.01 eV lower. r²SCAN then relaxed its atoms and its period. A real interface has many local structures, and this is only one.", "method": "Plane-wave PAW DFT in our DFT code, with waves that fade out about a cutoff of 510 eV and end at 561, the one k-point (¼, ¼, ¼) and 0.01 eV of Gaussian smearing. A model of springs sketched routes for this step, with its possible partners and the sides from which they meet. A learned potential followed those, and proposed 3 routes. The meta-GGA r²SCAN took a single point at each one's top, and relaxed the ends of each, with all atoms free in a fixed lattice. It ran a climbing-image nudged elastic band of five inner images on 2 of them, and the one with about the lowest top is given, with a preference for the named bonds and for low ends. The screened hybrid HSE06 then relaxed that route's ends and band again. The values in the double range-separated hybrid HISS are single points on HSE06's structures. The values in the GGA RPBE are single points on r²SCAN's structures. The periodic images of each stage's fitted dipole are removed by this study's own model of layered dielectrics. Every functional's start, top and end were solved with a search for lower electronic states. This is one step at one site of one model, and another mechanism can be lower. The energies have no vibrations, tunnelling or temperature.", "known_errors": "Against 10 measured activation energies of H₂'s reaction with dangling bonds and of the H's loss, with zero-point terms, HSE06 was 0.35 eV off on average (16% of their size). That missed our marks, but beat predicting no change between like cases. The others' mean misses were: HISS 0.36 eV (17%), r²SCAN 0.39 eV (18%). At the Si and Ge of a channel, its barriers counted from H₂ in the gas were on average 0.33 eV too low (21%), and its energies to free an H atom 0.48 eV too high (18%). Some of the measured barriers count from H₂ dissolved in the oxide, which could move that first error by 0.1 eV (6%) either way. Those are all in Si, SiGe, SiC or SiO₂, and no other material's, passivant's or step's energy was checked. In 162 cases drawn at random, a wider search from another seed found a top over 0.1 eV lower in r²SCAN for 11, by up to 1.05 eV (65% of its barrier). In 124 cases, VASP's r²SCAN barrier on the same structures differed by 0.01 eV on average (0.9%).", "notes": ["In r²SCAN another route's end, with the products placed otherwise, lies 0.24 eV under this one's, so the barrier from there is that much higher."], "conventions": "The reaction energy is the end's less the start's. Each is this route's own local minimum, with the reactants or the products side by side, and their lowest form can lie well under it. Atoms keep their numbers in the clean stack, but for added ones and the site's own H, which follow those, and z runs across the layers. Each near atom is given in one periodic image, so a bond may cross the cell's edge. An IAO charge is an atom's charge in our DFT code's intrinsic atomic orbitals.", "bonds_in_HSE06": {"broken": ["Si94–Si101", "Ge102–H213"], "formed": ["Si94–H213", "Si101–H213"]}, "barrier_eV": {"HSE06": 2.19, "HISS": 2.47, "r²SCAN": 2.11, "RPBE": 1.87}, "reverse_barrier_eV": {"HSE06": 0.32, "HISS": 0.39, "r²SCAN": 0.3, "RPBE": 0.24}, "reaction_energy_eV": {"HSE06": 1.87, "HISS": 2.07, "r²SCAN": 1.81, "RPBE": 1.63}, "agreement_of_the_functionals": {"spread_of_the_barrier": "0.60 eV, or 27% of HSE06's barrier", "all_give_the_reaction_energy_one_sign": true}, "paths": {"HSE06": {"distance_along_it_angstrom": [0.0, 1.24, 2.61, 3.39, 4.6, 5.55, 6.39], "uncorrected_energy_eV": [0.0, 1.36, 1.38, 1.32, 2.19, 1.95, 1.87], "lengths_angstrom": {"Si94–Si101": [2.32, 2.34, 2.32, 2.32, 2.57, 3.03, 2.99], "Si94–H213": [3.19, 2.09, 1.53, 1.56, 1.56, 1.62, 1.67], "Si101–H213": [4.03, 3.07, 2.95, 2.87, 1.79, 1.57, 1.55], "Ge102–H213": [1.54, 1.53, 1.83, 1.83, 2.37, 3.1, 3.52]}}, "r²SCAN": {"distance_along_it_angstrom": [0.0, 1.29, 2.58, 3.32, 4.57, 5.36, 6.3], "uncorrected_energy_eV": [0.0, 1.4, 1.37, 1.31, 2.11, 1.91, 1.81], "lengths_angstrom": {"Si94–Si101": [2.33, 2.35, 2.32, 2.32, 2.56, 2.98, 3.01], "Si94–H213": [3.19, 2.05, 1.55, 1.56, 1.57, 1.61, 1.66], "Si101–H213": [4.03, 3.0, 2.9, 2.88, 1.79, 1.58, 1.55], "Ge102–H213": [1.54, 1.54, 1.78, 1.81, 2.4, 3.0, 3.49]}}}, "hydrogen's_vibrations_in_r²SCAN": {"moving_atoms_with_all_others_held": ["H213"], "harmonic_modes_per_cm": {"start": [581, 632, 2054], "top": [254, 796, 1721], "end": [470, 925, 1968]}, "note": "The top's unstable mode needs atoms that are held here, so it isn't among these, and the top's zero-point term keeps a mode too many.", "zero_point_energy_to_add_eV": {"barrier": {"H": -0.031, "D": -0.022}, "reverse_barrier": {"H": -0.037, "D": -0.026}, "reaction_energy": {"H": 0.006, "D": 0.004}}}, "rates": {"about": "Estimates as (kT/h) exp(−barrier/kT), with any zero-point term above, and with no entropy or tunnelling. They are for atoms that already lie as at that end, so the supply of a reactant isn't in them. A barrier under 0.15 eV has none, nor has a path with no top between its ends, or an end that is held or that lies over a dip. The isotope ratio is from the harmonic partition functions of the modes above. An error of 0.1 eV is a factor of 18 at 125 °C, and of 6 at 400 °C.", "forward at 125 °C": {"log10_per_second": {"HSE06": -14.4, "HISS": -18.0, "r²SCAN": -13.4, "RPBE": -10.4}, "spread_in_decades": 7.6, "rate_over_that_with_D_for_every_moving_H": 1.2}, "forward at 400 °C": {"log10_per_second": {"HSE06": -3.0, "HISS": -5.1, "r²SCAN": -2.4, "RPBE": -0.6}, "spread_in_decades": 4.5, "rate_over_that_with_D_for_every_moving_H": 1.1}, "reverse at 125 °C": {"log10_per_second": {"HSE06": 9.3, "HISS": 8.5, "r²SCAN": 9.6, "RPBE": 10.3}, "spread_in_decades": 1.8, "rate_over_that_with_D_for_every_moving_H": 1.2}, "reverse at 400 °C": {"log10_per_second": {"HSE06": 11.0, "HISS": 10.5, "r²SCAN": 11.2, "RPBE": 11.6}, "spread_in_decades": 1.1, "rate_over_that_with_D_for_every_moving_H": 1.1}}, "electrons_in_HSE06": {"gap of Si₀.₅Ge₀.₅, eV": 0.93, "start": {"iao_charges": {"H213": -0.04, "Ge102": -0.05, "Si94": -0.01, "Si101": 0.53}}, "top": {"iao_charges": {"H213": 0.01, "Ge102": -0.23, "Si94": 0.07, "Si101": 0.6}, "localised orbitals over the valence edge of Si₀.₅Ge₀.₅": [{"eV": -0.77, "spin": "both", "filling": 1.0, "largest_shares": {"Ge102": 0.31, "Ge91": 0.06, "Si94": 0.05}}]}, "end": {"iao_charges": {"H213": -0.11, "Ge102": -0.27, "Si94": 0.18, "Si101": 0.73}, "localised orbitals over the valence edge of Si₀.₅Ge₀.₅": [{"eV": -0.8, "spin": "both", "filling": 1.0, "largest_shares": {"Ge102": 0.25, "Si105": 0.04, "Si94": 0.04, "Ge91": 0.04}}]}}, "ends_in_HSE06": {"start": [{"atom": "H213", "bonds_angstrom": {"Ge102": 1.536}}, {"atom": "Ge102", "bonds_angstrom": {"H213": 1.536, "Si105": 2.397, "Si94": 2.412, "Ge91": 2.478}, "bond_angles_degrees": [105.8, 105.9, 106.2, 106.6, 115.5, 116.1]}, {"atom": "Si94", "bonds_angstrom": {"Si101": 2.325, "Si85": 2.361, "Ge86": 2.41, "Ge102": 2.412}, "bond_angles_degrees": [103.6, 104.2, 105.7, 113.2, 113.4, 115.6]}, {"atom": "Si101", "bonds_angstrom": {"O212": 1.658, "Si94": 2.325, "Si128": 2.325, "Ge93": 2.418}, "bond_angles_degrees": [98.8, 101.0, 110.2, 112.8, 113.2, 121.3]}], "end": [{"atom": "H213", "bonds_angstrom": {"Si101": 1.552, "Si94": 1.665}, "bond_angles_degrees": [136.5]}, {"atom": "Ge102", "bonds_angstrom": {"Si94": 2.431, "Si105": 2.462, "Ge91": 2.574}, "bond_angles_degrees": [84.4, 95.3, 103.2]}, {"atom": "Si94", "bonds_angstrom": {"H213": 1.665, "Si85": 2.383, "Ge86": 2.427, "Ge102": 2.431}, "bond_angles_degrees": [86.2, 86.4, 105.6, 111.4, 117.0, 137.4]}, {"atom": "Si101", "bonds_angstrom": {"H213": 1.552, "O212": 1.633, "Si128": 2.32, "Ge93": 2.394}, "bond_angles_degrees": [89.6, 104.9, 105.2, 106.2, 117.7, 127.6]}]}, "near_atoms_in_HSE06_angstrom": {"start": {"H213": [2.84, 0.0, 0.58], "Si94": [0.35, -0.05, -1.41], "Si101": [-0.85, -1.52, -0.06], "O212": [0.37, -2.15, 0.88], "Ge102": [1.85, 1.07, 0.11], "Si128": [-2.49, -0.45, 1.19], "Si105": [0.82, 2.37, 1.84], "O179": [-1.84, 0.03, 2.59], "O143": [-0.32, 3.11, 0.99], "Si85": [-1.03, 1.36, -2.71], "O150": [0.11, 1.67, 3.13], "Ge86": [1.73, -1.51, -2.74], "Si141": [0.93, -3.18, 1.99], "Ge93": [-2.26, -2.94, -1.41], "Ge91": [3.18, 2.66, -1.25], "O183": [-3.66, -1.53, 1.59], "O209": [1.85, 3.5, 2.39], "O151": [-0.39, -3.87, 2.63], "Ge77": [-2.37, -0.03, -4.16], "Ge82": [-3.72, -1.5, -2.79], "Si80": [0.34, 2.59, -4.18], "O158": [4.0, 2.1, 2.29], "Ge73": [3.16, -0.08, -4.1], "Si97": [5.14, -2.23, -0.25], "O195": [4.95, -2.33, 1.41], "O155": [5.35, -0.08, 2.4], "Si133": [5.48, 1.5, 2.38]}, "top, those over 0.1 Å from the start": {"H213": [0.0, 0.0, 0.0], "Si94": [0.51, 0.1, -1.47], "Ge102": [2.21, 0.79, 0.32], "Si105": [0.89, 2.3, 1.79], "Ge91": [3.1, 2.61, -1.2]}, "end, those over 0.1 Å from the start": {"H213": [-0.55, -0.89, -1.14], "Si94": [0.64, 0.24, -1.43], "Si101": [-1.02, -1.74, 0.07], "Ge102": [2.16, 0.74, 0.4], "Ge93": [-2.35, -3.07, -1.41], "Ge91": [3.08, 2.54, -1.19]}}, "other_routes_in_r²SCAN": ["Its top lies 0.15 eV over the given one's."], "run_times": ["r²SCAN relaxation in our DFT code (212 atoms): 49 s on 16 vCPUs (AMD EPYC).", "r²SCAN single point with a search for lower states in our DFT code, 4 runs (212 atoms): 121 to 146 s each on 16 vCPUs (AMD EPYC).", "sketches of the reaction's routes from a model of springs: 5 s on 2 vCPUs (AMD EPYC).", "searches for saddles and their ends with a learned potential, and not DFT (212 atoms): 23 s on one shared H100.", "r²SCAN single point in our DFT code, 3 runs (212 atoms): 48 to 208 s each on 16 vCPUs (AMD EPYC, Intel Xeon).", "r²SCAN relaxation of a reaction's end in our DFT code, 6 runs (212 atoms): 69 to 221 s each on 16 vCPUs (AMD EPYC, AMD EPYC 9755, Intel Xeon).", "r²SCAN elastic band in our DFT code, 2 runs (212 atoms): 541 to 1,762 s each on 16 vCPUs (AMD EPYC, Intel Xeon Platinum 8259CL).", "HSE06 relaxation in our DFT code (212 atoms): 384 s on 16 vCPUs (AMD EPYC).", "HSE06 single point with a search for lower states in our DFT code (212 atoms): 36 s on one H100.", "HSE06 relaxation of a reaction's end in our DFT code, 2 runs (212 atoms): 347 to 582 s each on 16 vCPUs (Intel Xeon).", "HSE06 elastic band in our DFT code (212 atoms): 2,344 s on 32 vCPUs (Intel Xeon).", "HSE06 single point with a search for lower states in our DFT code, 3 runs (212 atoms): 706 to 995 s each on 32 vCPUs (AMD EPYC, AMD EPYC 9755, Intel Xeon).", "HISS single point with a search for lower states in our DFT code, 3 runs (212 atoms): 523 to 1,007 s each on 32 vCPUs (AMD EPYC, Intel Xeon).", "HISS single point with a search for lower states in our DFT code (212 atoms): 56 s on one H200.", "RPBE single point with a search for lower states in our DFT code, 4 runs (212 atoms): 90 to 363 s each on 16 vCPUs (AMD EPYC, Intel Xeon).", "r²SCAN displacements of hydrogen in our DFT code, 3 runs (212 atoms): 139 to 418 s each on 16 vCPUs (AMD EPYC, Intel Xeon)."]}